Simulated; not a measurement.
{"material": "amorphous Dy₀.₇Y₀.₃O₁.₅ on 3C-SiC", "family": "amorphous insulators on silicon, germanium and other cubic channels", "design": {"channel": "3C-SiC", "host": "Dy", "guest": "Y", "share": 0.3, "nitrogen": 0}, "what": "band alignment of amorphous Dy₀.₇Y₀.₃O₁.₅ and 3C-SiC(001), as the mean of 10 stacks", "method": "A stack is periodic, with two abrupt interfaces on 3C-SiC(001), and has no native oxide, interlayer, hydrogen or fixed charge. Both of the channel's faces end in Si. The insulator has just enough extra anions to take the electrons of the faces' cut bonds. The insulator was melted and quenched between the faces by the learned potential PET-MAD, with every mass set to 25 u, under restraints that keep the channel whole, its back bonds free of anions, the anions apart and the film unpolarised. Then r²SCAN relaxed it for up to about eight steps at one k-point, with the channel's inner planes held, and lined up the two sides by the potentials at their atoms. The insulator's edges are medians over 6 cells of the glass alone, which PET-MAD quenched and r²SCAN relaxed. They are from PBE0 with 1/ε∞ of exact exchange, in one snapshot of PET-MAD's zero-point and 300 K vibrations. The channel's edges are HSE06's at r²SCAN's lattice, with the valence edge raised as spin–orbit coupling raises r²SCAN's. The code is our DFT code, but for the channel's lattice and spin–orbit shift and the glass's ε∞, which are VASP's. The optical permittivity is from r²SCAN in VASP.", "check_against_measurements": {"summary": "This method failed its check, against internal photoemission from one group on 12 channels and photoemission from seven groups on silicon. Between channels, a change in the insulator's conduction edge over the channel's valence edge was 0.68 eV off (root mean square), where 0.5 was allowed and predicting no change gives 0.70. A change of insulator was 0.69 eV off for electrons, against 0.64, and 0.87 for holes, against 0.92. Without silica, both were about twice as far off as predicting no change. Against internal photoemission, the conduction edges of insulators other than silica lay 0.5 eV too low on silicon, on average, and 0.5 eV too high on germanium. Barriers for holes were 0.7 eV too high on average, and Al₂O₃'s and HfO₂'s on silicon 0.9 to 2.3 eV too high. Nine of the alloy channels weren't compared, SiGe among them. The channel's gap, which the barrier for electrons subtracts, is unchecked, as are the density, the permittivity and the bonds.", "properties": {}}, "known_limit": "Where our DFT code holds a lanthanide's 4f shell in the core, it uses pslibrary's PAW files with an added f projector. That projector was set by agreement with VASP, so a repeat in VASP isn't wholly independent.", "caveats": ["The potential feels no long-range field, and it sets where the ions near the interface end up, and so the interface's dipole. Melting eight pairs again in r²SCAN moved their mean barriers by up to 0.7 eV, and the standard errors leave that out.", "A stack has a gap if r²SCAN gives it over 0.3 eV at its one k-point. The others are averaged in, and the mean is unsound if they are the majority.", "The learned potential treated Dy as Y. DFT has Dy with its 4f shell in the core, so the edges leave out any 4f levels.", "By our own rule, a cell is partly crystallised if its cations' strongest Bragg peak is over half a perfect crystal's. Glassy ones have 0.15 to 0.4 of it, and some lie between.", "The hybrid's gaps of these glasses can miss those of real films by about 2 eV either way. Silica's is 9.9 eV against a measured 8.9 (Afanas'ev and Stesmans, 2000)."], "percent_of_stacks_with_a_gap": 100.0, "channel_gap_ev": 2.221, "values": {"electron_barrier_ev": 2.645, "hole_barrier_ev": 0.539, "insulator_gap_ev": 5.405, "density_g_cm3": 7.115, "optical_permittivity": 3.775}, "standard_errors_of_sampling": {"electron_barrier_ev": 0.128, "hole_barrier_ev": 0.077, "insulator_gap_ev": 0.101, "density_g_cm3": 0.07, "optical_permittivity": 0.026}, "standard_deviation_between_stacks_ev": 0.234, "with_the_glass_edges_from": {"r2scan": {"electron_barrier_ev": 2.064, "hole_barrier_ev": -0.491}, "hse06": {"electron_barrier_ev": 2.369, "hole_barrier_ev": 0.179}, "dielectric_dependent_pbe0_at_rest": {"electron_barrier_ev": 2.75, "hole_barrier_ev": 0.665}}, "partly_crystallised_but_counted_with_the_rest": {"stacks": "2 of 10", "cells_of_the_glass": "2 of 6"}, "definitions": "The barrier for holes is the channel's valence edge less the insulator's, and that for electrons is the insulator's conduction edge less the channel's. By our own rule, the glass's valence edge passes over one filled level for every 20 anions, which in oxides usually puts it 0.2 to 0.7 eV under the highest, and with nitrogen can put it further. Its conduction edge passes over up to as many empty levels that are spread over fewer than ten atoms.", "run_times": ["r²SCAN and HSE06 on the channel's crystal in our DFT code (8 atoms): 9 s on 16 vCPUs (AMD EPYC).", "melt, quench and vibrations of the glass with PET-MAD, 6 runs (100 atoms): 1,499 to 1,558 s each on 4 vCPUs (AMD EPYC).", "r²SCAN relaxation of the glass in our DFT code, 6 runs (100 atoms): 156 to 472 s each on 16 vCPUs (Intel Xeon).", "levels of the glass in our DFT code, once with HSE06 and twice with dielectric-dependent PBE0, 6 runs (100 atoms): 427 to 939 s each on 16 vCPUs (Intel Xeon).", "melt and quench of the insulator on the channel with PET-MAD, 10 runs (225 atoms): 623 to 1,046 s each on 16 vCPUs (AMD EPYC, Intel Xeon).", "r²SCAN relaxation of the stack in our DFT code, 10 runs (225 atoms): 120 to 270 s each on 16 vCPUs (AMD EPYC, Intel Xeon)."]}